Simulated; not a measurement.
{"formula": "Ca4Al5Ge6", "space_group": "Cmc2_1", "property": "plasma frequency and Fermi velocity", "method": {"name": "r²SCAN", "program": "The DFT code and BoltzTraP2 26.3.1", "known_error": "In our tests on 28 metals, its plasma frequencies missed the measured ones by 13% in the median and were mostly too high, most of all in the magnets Fe and FeSn, at 1.7 and 2.6 times the measured."}, "notes": ["BoltzTraP2 interpolated the bands from 171 irreducible k-points. The sums over the Fermi surface are at 300 K, without spin–orbit coupling. The plasma frequency is Drude's, unscreened. All electrons are taken to have one mean free path λ, which isn't calculated. Correlations that make electrons heavier are left out."], "values": {"plasma_frequency_eV": 2.6, "rms_fermi_velocity_1e5_m_per_s": 5.35, "resistivity_times_mean_free_path_1e-16_ohm_m2": 46.1, "lowest_plasma_frequency_eV": 1.35, "highest_plasma_frequency_eV": 4.04, "resistivity_times_mean_free_path_along_best_axis_1e-16_ohm_m2": 22.8, "resistivity_times_mean_free_path_along_worst_axis_1e-16_ohm_m2": 103}, "structure": {"cell": {"a": 4.378, "b": 19, "c": 15.547}, "sites": [["Ca", "4a", 0, 0.0059, 0], ["Ca", "4a", 0, 0.0277, 0.2717], ["Ca", "4a", 0, 0.1694, 0.8099], ["Ca", "4a", 0, 0.1761, 0.4456], ["Al", "4a", 0, 0.1446, 0.1305], ["Al", "4a", 0, 0.2978, 0.1286], ["Al", "4a", 0, 0.3485, 0.7682], ["Al", "4a", 0, 0.3557, 0.4868], ["Al", "4a", 0, 0.4329, 0.1854], ["Ge", "4a", 0, 0.1197, 0.6235], ["Ge", "4a", 0, 0.217, 0.9955], ["Ge", "4a", 0, 0.2227, 0.2627], ["Ge", "4a", 0, 0.4293, 0.8997], ["Ge", "4a", 0, 0.4322, 0.631], ["Ge", "4a", 0, 0.441, 0.356]], "relaxed_in": "r²SCAN", "starting_structure": "a calculated one from the Alexandria database"}, "ground_state": {"method": "r²SCAN", "program": "dft", "energy_above_hull_meV_per_atom": 71, "magnetic_order": "none"}, "notes_on_the_results": {"notes": ["The plasma frequency is 4.04 eV along a, 1.49 along b and 1.35 along c, with a root mean square of 2.60. On their own k-mesh, these sums have 0.20 states per eV and atom at the Fermi level.", "The resistivity times λ is 22.8 × 10⁻¹⁶ Ω m² along a, 87.1 along b and 103 along c, with a harmonic mean of 46.1."]}, "run_times": {"this_property": ["r²SCAN single point with band energies, 5 runs (30 atoms, 80 k-points): from 59 s (bands at 34 k-points) to 7.7 min (bands at 320 k-points) on 16 vCPUs (Intel Xeon), summing to 20 min.", "BoltzTraP2, band interpolation and Boltzmann transport, 3 runs (30 atoms): from 2 s (7 bands, 34 irreducible k-points) to 2 s (8 bands, 171 irreducible k-points) on 4 vCPUs (AMD EPYC), summing to 6 s.", "Together these used 5.3 vCPU-hours."]}}